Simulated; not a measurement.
{"formula": "Y5Pd2Pt", "space_group": "I4/mcm", "property": "relaxed structure and formation energy", "method": {"name": "r²SCAN", "program": "dft", "known_error": "On alloys and other crystals with few anions or none in our tests, it missed measured formation enthalpies by 0.05 eV per atom and volumes by 1.5% on average. Its competing phases and elements may have used any of our builds. Put on one zero, their energies agreed within 0.13 meV per atom in nine of ten, but about one magnetic run in fifty ended in another state."}, "notes": ["A learned potential took the relaxation's first steps, and DFT finished it. No distortion of lower symmetry was looked for, except any that an order of spins or orbitals brings, so the crystal may be unstable against one.", "The values with spin–orbit coupling rest on a further run, with no atom moved and the spins started along c. All the others leave it out.", "The hull is built from a list of measured and predicted phases of these elements, in the same method. Most of those were relaxed by a learned potential and then loosely by DFT, which in a few left the potential's cell as it was.", "In our tests the cohesive energies of 22 transition metals missed by 0.4 eV per atom on average, and a compound carries its elements' errors in proportion.", "The states at the Fermi level are averaged over about 0.1 eV.", "A label such as Y1 counts that element's sites, in the structure's order.", "The formation energy is relative to hcp Y (ferromagnetic in r²SCAN, unlike the real metal; the moments lower that metal by about 40 meV per Y atom), fcc Pd (ferromagnetic in r²SCAN, unlike the real metal; the moments lower that metal by about 10 meV per Pd atom) and fcc Pt.", "Our list of phases has no other structure of this formula, so none was compared."], "caution": "Some of these results are doubtful; see the notes after them.", "values": {"formation_energy_eV_per_atom": -0.787, "energy_above_hull_meV_per_atom": 53, "cohesive_energy_eV_per_atom": 5.1, "band_gap_eV": 0.0, "states_at_fermi_level_per_eV_per_atom": 1.01, "unenhanced_sommerfeld_coefficient_mJ_per_K2_per_mol_of_atoms": 2.38, "density_g_per_cm3": 7.23, "volume_Å3_per_atom": 24.49, "magnetic_order": "ferromagnetic", "kind_of_order_is_decided_in_this_method": false, "net_moment_μB_per_formula_unit": 0.93, "formation_energy_with_spin_orbit_eV_per_atom": -0.784, "band_gap_with_spin_orbit_eV": 0.0, "states_at_fermi_level_with_spin_orbit_per_eV_per_atom": 0.96, "dimensions_of_bonding": 3, "is_polar": false, "nearest_neighbours_Å": {"Pd–Pd": 2.71, "Y–Pd": 2.84, "Y–Pt": 3.08}, "neighbours": {"Y1": "4 Pd at 2.84 Å, 8 Y at 3.49 Å and 2 Pt at 3.72 Å", "Y2": "3 Pd (1 at 3.01 and 2 at 3.14 Å), 2 Pt at 3.08 Å and 10 Y at 3.41 to 3.89 Å", "Pd": "1 Pd at 2.71 Å and 8 Y (2 at 2.84, 2 at 3.01 and 4 at 3.14 Å)", "Pt": "10 Y (8 at 3.08 and 2 at 3.72 Å)"}, "lowest_mixture_of_other_formulas": [{"formula": "YPd", "space_group": "Cmcm", "share_of_atoms": 0.375, "formation_energy_eV_per_atom": -0.921, "structure_is_from": "the Materials Project"}, {"formula": "Y2Pt", "space_group": "Pnma", "share_of_atoms": 0.375, "formation_energy_eV_per_atom": -0.998, "structure_is_from": "the Materials Project"}, {"formula": "Y3Pd", "space_group": "Pnma", "share_of_atoms": 0.25, "formation_energy_eV_per_atom": -0.481, "structure_is_from": "the Materials Project"}], "energy_above_that_mixture_meV_per_atom": 53}, "structure": {"cell": {"a": 7.259, "c": 14.872}, "sites": [["Y", "4c", 0, 0, 0], ["Y", "16l", 0.1709, 0.6709, 0.1493], ["Pd", "8h", 0.3682, 0.8682, 0], ["Pt", "4a", 0, 0, 0.25]], "relaxed_in": "r²SCAN", "before_relaxation": {"source": "a calculated one from the Alexandria database", "space_group": "I4/mcm", "cell": {"a": 7.333, "c": 14.702}, "sites": [["Y", "4c", 0, 0, 0], ["Y", "16l", 0.1695, 0.6695, 0.1488], ["Pd", "8h", 0.3673, 0.8673, 0], ["Pt", "4a", 0, 0, 0.25]]}}, "notes_on_the_results": {"notes": ["The magnetic order is undecided, since the lowest states are too close to rank with confidence. DFT often gives a metal weak moments that the real one lacks, so this one's may not be real."]}, "run_times": {"relaxation_and_ground_state": ["The learned potential PET-MAD, first guess at the structure, which DFT may not use (16 atoms): 14 s on 4 vCPUs (AMD EPYC).", "r²SCAN single point, 10 runs (16 atoms): from 10 s (75 k-points, light settings) to 62 s (32 k-points, spin-polarised) on 4 vCPUs (Intel Xeon), summing to 6.1 min.", "r²SCAN single point, 4 runs (16 atoms, spin-polarised): from 51 s to 65 s (both of those: 75 k-points, light settings) on 16 vCPUs (Intel Xeon), summing to 4.0 min.", "r²SCAN relaxation (16 atoms, 5×5×5 k-mesh, spin-polarised, 6 steps): 82 s on 16 vCPUs (Intel Xeon).", "r²SCAN single point with band energies (16 atoms, 245 k-points, bands at 70 k-points, spin-polarised): 2.4 min on 16 vCPUs (Intel Xeon).", "r²SCAN single point with density of states (16 atoms, 75 k-points, 600-point k-mesh for the density of states, spin-polarised): 39 s on 16 vCPUs (Intel Xeon).", "r²SCAN+SOC single point with density of states (16 atoms, 75 k-points, 600-point k-mesh for the density of states): 2.5 min on 16 vCPUs (Intel Xeon).", "Together these used 3.3 vCPU-hours."]}}